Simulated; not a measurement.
{"formula": "Ag2In2GeS6", "space_group": "Cc", "property": "surface energy and band edges", "of": {"face": "(1 1 -1)", "terminations": ["AgInS2, with In at 0.22 Å beneath it as cut", "AgInS4, with 2 S at 0.13 Å beneath it as cut"]}, "method": {"name": "r²SCAN on a slab", "program": "dft"}, "notes": ["The cut breaks 3.4 Ag–S (2.56 to 2.74 Å) and 3.4 In–S (2.48 to 2.52 Å) bonds per nm², for the two new faces together.", "The slab's two sides differ, so its energy and stress are their means, and any pair of numbers is in the order of the terminations.", "The slab is bare and stoichiometric. A learned potential (PET-OMat) chose its cut.", "The remaining notes are on the crystal's structure and ground state.", "r²SCAN puts Cu's and Ag's filled d levels too high, so such a compound's gap is typically 0.6 to 1.1 eV too narrow, and can close."], "caution": "Some of these results are doubtful; see the notes after them.", "values": {"mean_surface_energy_J_per_m2": null, "ionisation_energy_eV": null, "electron_affinity_eV": null}, "structure": {"cell": {"a": 12.338, "b": 7.255, "c": 12.313, "beta": 109.51}, "sites": [["Ag", "4a", 0, 0.0888, 0], ["Ag", "4a", 0.1991, 0.2845, 0.6499], ["In", "4a", 0.0192, 0.4062, 0.3017], ["In", "4a", 0.3398, 0.0652, 0.9984], ["Ge", "4a", 0.2724, 0.235, 0.2431], ["S", "4a", 0.0085, 0.2613, 0.4812], ["S", "4a", 0.1985, 0.0065, 0.8007], ["S", "4a", 0.2005, 0.2579, 0.0542], ["S", "4a", 0.2207, 0.4841, 0.3175], ["S", "4a", 0.3929, 0.2243, 0.6142], ["S", "4a", 0.4608, 0.2405, 0.2961]], "relaxed_in": "r²SCAN", "starting_structure": "a calculated one from the Materials Project", "slab": {"atoms": 66, "thickness_A": 17.7, "surface_cell": {"a": 7.16, "b": 12.33, "gamma": 89.7}}}, "ground_state": {"method": "r²SCAN", "program": "dft", "energy_above_hull_meV_per_atom": 0, "magnetic_order": "none"}, "notes_on_the_results": {"notes": ["As cut, the slab has an electric field inside, from a polar cut or from charge that passes between its sides, and it wasn't relaxed. Another termination of this face needn't have one. Such a field tilts a slab's levels, and makes its energy depend on its thickness. So its figures are unreliable, and none is given as a value.", "The remaining notes are on the crystal's structure and ground state.", "Learned potentials relaxed some other structures of this formula and put them higher, and DFT didn't calculate them, so one may still be lower."], "on_the_method": {"known_error": "None applies, since it gives no value."}}, "run_times": {"this_property": ["The learned potential PET-OMat, first guess at the structure, which DFT may not use (22 atoms): 11 s on 4 vCPUs (AMD EPYC).", "The learned potential PET-OMat, screening and relaxations of candidate slabs, 6 runs (at most 128 atoms): from 59 s (1 face) to 8.8 min (14 faces) on 16 vCPUs, summing to 19 min.", "r²SCAN single point, 33 runs: from 11 s (22 atoms, 56 k-points) to 8.4 min (110 atoms, 32 k-points, cell with vacuum) on 16 vCPUs (AMD EPYC), summing to 83 min.", "r²SCAN single point, 6 runs (22 atoms): from 25 s (3×3×3 k-mesh) to 43 s (30 k-points) on 4 vCPUs (AMD EPYC), summing to 3.5 min.", "r²SCAN relaxation in a fixed cell, 5 runs (cell with vacuum): from 49 s (44 atoms, 6 k-points, 8 steps) to 2.9 min (66 atoms, 15 k-points, 6 steps) on 16 vCPUs (AMD EPYC), summing to 11 min.", "r²SCAN single point with band energies (88 atoms, 8 k-points, bands at 17 k-points, cell with vacuum): 3.1 min on 16 vCPUs (AMD EPYC).", "r²SCAN single point with band energies, 2 runs (22 atoms, bands at 1 k-point): 24 s (15 k-points) and 29 s (36 k-points) on 4 vCPUs (AMD EPYC).", "HSE06 single point (22 atoms, 36 k-points): 38 s on 32 vCPUs (AMD EPYC).", "Together these used 31 vCPU-hours.", "These runs were for 10 cuts of its faces together."]}}